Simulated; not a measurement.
{"formula": "C4H11AuBIN2", "space_group": "P-1", "property": "Mössbauer parameters", "of": {"nucleus": "197Au"}, "method": {"name": "r²SCAN+rVV10", "program": "dft", "known_error": "Those of linear gold(I) were 11 to 38% too small, and those of square-planar gold(III) up to 1.9 mm/s off, most of all where the measured one is near zero."}, "notes": ["Spin–orbit coupling is left out, which can move the gradients at and beside Au and I. In our tests it moved some heavy elements' by next to nothing, and Bi's in Bi₂Se₃ by over half.", "The line was fitted to shifts from −1.47 to +2.45 mm/s, so one outside that range may be further off.", "The remaining notes are on the crystal's structure and ground state.", "In our tests on compounds of Rh, Ir, Pd, Pt or Au with oxygen or a halogen, the gap in r²SCAN+rVV10 was typically 30 to 50% narrower than HSE06's, which may itself be too wide.", "With spin–orbit coupling a gap in r²SCAN+rVV10 is usually too narrow, so it needn't be nearer the real one than the gap without."], "structure": {"cell": {"a": 6.022, "b": 9.093, "c": 9.406, "alpha": 113.93, "beta": 91.53, "gamma": 102.83}, "sites": [["N", "2i", 0.0576, 0.3836, 0.1725], ["N", "2i", 0.1373, 0.3821, 0.7014], ["H", "2i", 0.0469, 0.8536, 0.4658], ["H", "2i", 0.0287, 0.1551, 0.7222], ["H", "2i", 0.0952, 0.3794, 0.4776], ["H", "2i", 0.1606, 0.6262, 0.1565], ["H", "2i", 0.2331, 0.6279, 0.3677], ["H", "2i", 0.2439, 0.1602, 0.5959], ["H", "2i", 0.2504, 0.4142, 0.9278], ["H", "2i", 0.2593, 0.5731, 0.6275], ["H", "2i", 0.3605, 0.5893, 0.8862], ["H", "2i", 0.3821, 0.3993, 0.5486], ["H", "2i", 0.469, 0.4085, 0.8025], ["Au", "1a", 0, 0, 0], ["Au", "1d", 0.5, 0, 0], ["B", "2i", 0.0982, 0.5711, 0.2499], ["C", "2i", 0.0399, 0.2418, 0.1092], ["C", "2i", 0.0877, 0.1974, 0.6336], ["C", "2i", 0.2247, 0.438, 0.5804], ["C", "2i", 0.3177, 0.4538, 0.8393], ["I", "2i", 0.4869, 0.9433, 0.7073]], "relaxed_in": "r²SCAN+rVV10", "starting_structure": "a measured one from the Crystallography Open Database"}, "values": {"sites": {"Au1": {"isomer_shift_mm_per_s": null, "quadrupole_splitting_mm_per_s": -8.25, "Vzz_1e21_V_per_m2": -76.1, "asymmetry": 0.37, "Vzz_axis": "towards a neighbouring C"}, "Au2": {"isomer_shift_mm_per_s": null, "quadrupole_splitting_mm_per_s": -3.87, "Vzz_1e21_V_per_m2": -35.0, "asymmetry": 0.51, "Vzz_axis": "towards a neighbouring I"}}}, "ground_state": {"method": "r²SCAN+rVV10", "program": "dft", "energy_above_hull_meV_per_atom": 248, "magnetic_order": "none"}, "notes_on_the_results": {"notes": ["The parameters are for atoms at rest. Velocities are for the γ ray of 77.3 keV. The splitting has the sign of eQVzz, for the ground level's tabulated quadrupole moment Q of +547 mb (Stone, IAEA, INDC(NDS)-0833, 2021). A site's number counts its element's sites in the structure's order.", "At Au1 the isomer shift comes out as +3.57 mm/s.", "At Au2 the isomer shift comes out as +0.85 mm/s.", "By Löwdin's projections in the DFT code, Au1's d orbitals hold 9.47 electrons, and dxy + dx²−y² − (dxz + dyz)/2 − dz² is +0.38, with z along the axis of Vzz; Au2's d orbitals hold 9.77 electrons, and dxy + dx²−y² − (dxz + dyz)/2 − dz² is +0.18, with z along the axis of Vzz. These counts move charge from anions to cations, so they compare only between sites with like neighbours, and to about 0.03 electron. A positive imbalance makes Vzz more positive, but uneven p orbitals, which aren't counted, often outweigh it.", "The isomer shift is against a source in Pt, from the density at the nucleus by a straight line that is fitted to the measured shifts of 12 sites. It misses those by nearly a fifth of their range, so the shift isn't given as a value."]}, "run_times": {"this_property": ["r²SCAN+rVV10 single point with electric field gradients (40 atoms, 96 k-points): 1.7 min on 4 vCPUs (Intel Xeon).", "r²SCAN+rVV10 single point (40 atoms, 96 k-points): 17 s on 16 vCPUs (AMD EPYC).", "Together these used 11 vCPU-minutes."]}}